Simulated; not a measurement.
{"formula": "PuB2O6", "space_group": "C2", "property": "band gap", "method": {"name": "HSE06, without phonons or spin–orbit coupling", "program": "dft", "known_error": "We have no test on such magnets, and in our tests on four magnetic dioxides of actinides HSE06 missed the measured gap by 0.3 eV on average."}, "notes": ["Spin–orbit coupling, which is left out, splits a partly filled f shell, and may change this gap markedly.", "The remaining notes are on the crystal's structure and ground state.", "A partly filled 5f shell has several states in r²SCAN, and a calculation can end in one that is up to 0.1 eV per atom above the lowest, with another gap and another ranking of the magnetic orders.", "r²SCAN puts the filled 5f levels of plutonium too high and the empty ones too low, so the real gap may be much wider than r²SCAN's, as it was by 1.5 to 2 eV in our tests of three dioxides.", "r²SCAN+rVV10 can choose the wrong magnetic order, or give one to a crystal that really has none."], "caution": "The crystal's structure or ground state is in some doubt; see the notes after the results.", "structure": {"cell": {"a": 10.388, "b": 4.17, "c": 5.562, "beta": 109.21}, "sites": [["Pu", "2a", 0, 0, 0], ["B", "4c", 0.2002, 0.6007, 0.3951], ["O", "4c", 0.1007, 0.4912, 0.1953], ["O", "4c", 0.1017, 0.997, 0.8059], ["O", "4c", 0.2152, 0.9314, 0.4013]], "relaxed_in": "r²SCAN+rVV10", "starting_structure": "a guess, made by putting other elements into another crystal's structure, and relaxing or resizing it with learned potentials"}, "values": {"band_gap_eV": 3.35, "gap_type": "direct", "valence_top_at": "Γ", "conduction_bottom_at": "Γ", "least_direct_gap_eV": 3.35, "band_gap_with_spin_orbit_eV": null}, "ground_state": {"method": "r²SCAN+rVV10", "program": "dft", "energy_above_hull_meV_per_atom": 0, "band_gap_eV": 1.36, "band_gap_with_spin_orbit_eV": 1.34, "magnetic_order": "ferromagnetic", "kind_of_order_is_decided_in_this_method": false}, "notes_on_the_results": {"notes": ["Both edges belong to the majority spin.", "HSE06 with spin–orbit coupling isn't set up here for magnets. The change that the coupling makes in r²SCAN+rVV10 would leave a gap of 3.34 eV, but what it does to this partly filled shell there needn't hold in HSE06.", "The remaining notes are on the crystal's structure and ground state.", "The ground state's moments on plutonium are the spins alone, without the orbital moments that spin–orbit coupling brings. The real moments on plutonium, and their order, may be quite different, or they may vanish.", "The magnetic order is undecided, since the lowest states are too close to rank with confidence."]}, "run_times": {"this_property": ["HSE06 single point with band energies, 2 runs (9 atoms, 60 k-points, bands at 4 k-points, spin-polarised): 2.1 to 2.6 min each on 16 vCPUs (AMD EPYC).", "PBEsol+U single point, 2 runs (9 atoms, 30 k-points, spin-polarised): 4 to 8 s each on 4 vCPUs (AMD EPYC).", "PBEsol+U search for the lowest filling of the orbitals (9 atoms, 30 k-points, spin-polarised, light settings): 14 s on 4 vCPUs (AMD EPYC).", "Together these used 77 vCPU-minutes."]}}